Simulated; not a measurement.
{"formula": "CsYbTe4", "space_group": "P4/nbm", "property": "orbital make-up of the electronic states", "method": {"name": "r²SCAN+rVV10, with Löwdin's projections of the states", "program": "our DFT code", "known_error": "In our tests on 61 crystals, our DFT code and VASP agreed within 0.05 eV on a centre and 1 point on a share nine times in ten, but another choice of orbitals often changes a share by 10 to 60% of itself, and typically moves a centre by 0.1 eV, or by 0.3 for an early metal's d and 0.7 for a metal's p."}, "notes": ["Our DFT code projects the states on free atoms' orbitals, made orthogonal by Löwdin's method, and our own script averages over energy, so counts and shares are approximate.", "A shell's centre is the mean energy of the middle 80% of its filled states, over all its element's atoms, and its marks are the means around their 10% and 90% points. Its count includes its share of the bonds, so a formally empty shell has one too.", "Energies are from the Fermi level, and states are counted down to −12 eV, or −17 for Cs 5p, Yb 5d, Te 5s and Te 5p. A shell may have gaps between its marks, so its centre is a mean and needn't be a level. Weight in a distant band can pull a mark far out, and the centre too.", "Densities of states are of both spins, and are converged to about 5%, except beside narrow peaks and in dips. Those at the Fermi level are averaged over about 0.1 eV, so beside a steep edge they take in its tail.", "The empty d shell of Cs isn't projected on, though those of Ca, Sr and Ba are. So the other atoms' figures take in part of that weight, and can read up to about a fifth higher than they would beside one of those three.", "The rest of the states lies in shells that aren't named, such as most elements' outer s, or in no orbital, as between the atoms. Most metals' empty p shells aren't projected on, so their neighbours' counts and shares take in part of that weight.", "The d shell of Yb is wide enough to take in part of the neighbours' states, so its weight in the filled states and at the Fermi level can be too high.", "These states are calculated without spin–orbit coupling, which would split Cs 5p, Te 5p and Yb 4f.", "The remaining notes are on the crystal's structure and ground state.", "r²SCAN binds trivalent Yb too weakly, by about 0.6 eV for each Yb atom beyond its usual error, and divalent YbCl₂ by 0.4, in our tests against measurement. It also puts Yb's filled 4f levels too high, which narrows the gap of a compound of divalent Yb or closes it.", "r²SCAN+rVV10 can give a metal moments that are too large, or that the real one lacks, and can choose the wrong order."], "caution": "The crystal's structure or ground state is in some doubt; see the notes after the results.", "values": {"filled_shells": {"Cs 5p": {"electrons_per_atom": 6.0, "centre_eV": -8.78, "lower_mark_eV": -9.0, "upper_mark_eV": -8.7}, "Yb 5d": {"electrons_per_atom": 1.9, "centre_eV": null, "lower_mark_eV": null, "upper_mark_eV": -0.8}, "Yb 4f": {"electrons_per_atom": 13.6, "centre_eV": -0.94, "lower_mark_eV": -1.4, "upper_mark_eV": -0.5}, "Te 5s": {"electrons_per_atom": 1.8, "centre_eV": -10.82, "lower_mark_eV": -12.3, "upper_mark_eV": -8.0}, "Te 5p": {"electrons_per_atom": 4.3, "centre_eV": -2.32, "lower_mark_eV": -4.8, "upper_mark_eV": -0.7}}, "states_at_the_fermi_level_per_eV_per_atom": 0.58, "mean_states_per_eV_per_atom_in_ranges_from_the_fermi_level": {"−1.5 to 0 eV": 2.1, "−0.3 to 0 eV": 0.5, "0 to 0.3 eV": 0.35, "0 to 1.5 eV": 0.15}, "shares_at_the_fermi_level_percent": {"Yb 4f": 75, "Te 5p": 20, "Yb 5d": 4, "the rest": 1}, "states_at_the_fermi_level_per_eV_per_atom_of_its_element": {"Yb 5d": 0.13, "Yb 4f": 2.62, "Te 5s": 0.004, "Te 5p": 0.18}}, "structure": {"origin_choice": 2, "cell": {"a": 6.757, "c": 9.623}, "sites": [["Cs", "2a", 0.25, 0.25, 0], ["Yb", "2b", 0.25, 0.25, 0.5], ["Te", "8m", 0.104, 0.896, 0.3029]], "relaxed_in": "r²SCAN+rVV10", "starting_structure": "a guess, made by putting other elements into another crystal's structure, and relaxing or resizing it with learned potentials"}, "ground_state": {"method": "r²SCAN+rVV10", "program": "our DFT code", "energy_above_hull_meV_per_atom": 0, "magnetic_order": "antiferromagnetic"}, "notes_on_the_results": {"notes": ["Part of Yb 5d lies far down, among the s bands, which pull its lower mark down to −11.7 eV, and can pull its centre too, which comes out at −4.36 eV, so neither is given as a value.", "Within 1.5 eV of the Fermi level the density of states, per eV and atom and averaged over about 0.1 eV, is highest (6.14) at −1.05 eV. It stays above half of that from −1.18 to −0.93 eV. Within 1.5 eV of the Fermi level it is lowest (0.007) at +1.20 eV.", "The remaining notes are on the crystal's structure and ground state.", "With an open 4f shell on Yb, the crystal may really have a gap: in our tests r²SCAN left none in NaYbS₂, to which HSE06 gave 2.2 eV."]}, "run_times": {"this_property": ["Our DFT code, r²SCAN+rVV10 single point with density of states, 2 runs (12 atoms, 700-point k-mesh for the density of states, spin-polarised): 6.0 min (384 k-points) and 7.0 min (144 k-points) on 16 vCPUs (Intel Xeon)."]}}